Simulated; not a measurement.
{"formula": "BaMg2CrN4", "space_group": "Pmn2_1", "property": "band gap", "method": {"name": "HSE06, without phonons or spin–orbit coupling, but for the values that name the coupling", "program": "dft", "known_error": "In our tests on eight compounds of Cr, Fe, Co or Ni without moments, HSE06's gap was always wider than the measured one, by 0.5 to 2.3 eV, about as much as it lay above plain r²SCAN's."}, "notes": ["Coordinates of k are in the reciprocal axes of the conventional cell."], "structure": {"cell": {"a": 7.385, "b": 5.556, "c": 5.558}, "sites": [["Ba", "2a", 0, 0.1604, 0], ["Mg", "4b", 0.241, 0.3357, 0.4945], ["Cr", "2a", 0, 0.7916, 0.4911], ["N", "2a", 0, 0.1101, 0.5072], ["N", "2a", 0, 0.7151, 0.1853], ["N", "4b", 0.1855, 0.6714, 0.6355]], "relaxed_in": "r²SCAN", "starting_structure": "a calculated one from the Alexandria database"}, "values": {"band_gap_eV": 2.6, "gap_type": "indirect", "valence_top_at": "zone-boundary point k = (0, 0.5, 0)", "conduction_bottom_at": "zone-boundary point k = (0.5, 0.5, 0.5)", "least_direct_gap_eV": 2.64, "least_direct_gap_at": "zone-boundary point k = (0, 0.5, 0)", "band_gap_with_spin_orbit_eV": 2.6}, "ground_state": {"method": "r²SCAN", "program": "dft", "energy_above_hull_meV_per_atom": 74, "band_gap_eV": 1.74, "magnetic_order": "none"}, "notes_on_the_results": {"notes": ["Spin–orbit coupling doesn't change the gap in r²SCAN on this structure, and so is taken not to change HSE06's."]}, "run_times": {"this_property": ["HSE06 single point with band energies (16 atoms, 54 k-points, bands at 7 k-points): 24 s on 16 vCPUs (AMD EPYC).", "r²SCAN+SOC single point with band energies (16 atoms, 36 k-points, with a search for the band edges over many further k-points): 36 s on 16 vCPUs (AMD EPYC).", "Together these used 16 vCPU-minutes.", "Of these, the runs added for a study of the band edges with spin–orbit coupling (methods run: r²SCAN+SOC) used 9.6 vCPU-minutes.", "A calculation may also rest on runs that weren't added for it."]}}